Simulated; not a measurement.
{"material": "amorphous SiO₂/largely crystalline HfO₂ with an oxide layer of 75% Nb and 25% Th", "family": "dipole layers between amorphous silica and largely crystalline hafnia", "design": {"dopant": "Nb", "codopant": "Th", "share": 25}, "added_cations_1e14_per_cm2": {"Nb": 5.44, "Th": 1.81}, "method": "Learned potentials made this structure. NEP89 quenched the two films, and PET-MAD relaxed them, and then, with every mass set to 25 u, melted the middle of the stack at 5000 K, held it at 3200 K for 4.5 ps, cooled it to 1400 K in 9 ps and then to 100 K, and relaxed it. r²SCAN at 500 eV (PAW, Γ point, dipole correction) then relaxed it for up to 12 steps, towards 0.12 eV/Å. Atoms tagged 0 stayed where the potentials put them, and those tagged 2 moved as one body. The undoped stacks' and crystalline oxides' values were calculated beforehand in the DFT code, with the same PAW files. A threshold shift is the vacuum step of a blank, which is the same stack with a layer of HfO₂, less this stack's.", "check_against_measurements": "This method missed its check: for six elements, differences between mean shifts were 0.32 V off, where 0.25 was allowed and predicting no change gives 0.44. That supports a large change's direction, and not its size. The other quantities are unchecked. No measured shift was compared for Nb. No measured shift was compared for Th.", "limits": "There is no silicon channel, gate metal or fixed charge, and the layer was put at the interface by hand. The potentials have no explicit long-range electrostatics. PET-MAD's energies favour large dipoles more than r²SCAN's do, so it probably exaggerates differences between layers. The slab's free faces can set its gap. The melt's height is fixed by an assumed volume for each oxide, which the added thickness mostly repeats.", "note": "This is one small glass. Its step scatters from glass to glass by 0.6 to 1.2 V, depending on the layer, so only the mean of many is a prediction. A state's shares are as the DFT code divides it among the atoms, and another division would give other shares.", "zero_of_the_shifts": "The blank only adds HfO₂ to HfO₂, which should shift nothing, yet its vacuum step lies 0.26 ± 0.05 V from that of the stack with no layer, for an unknown cause. So the zero of these shifts is unsure by about that much, and those from the blank were mostly more negative than the measured ones. This layer's mean shift is negative from the blank and positive from the stack with no layer, so the calculation doesn't show which way it moves a threshold.", "threshold_shift_of_all_cells_V": {"mean": -0.131, "standard_error": 0.058, "cells": 126, "mean_from_the_stack_with_no_layer": 0.15}, "r2SCAN": {"vacuum_step_hafnia_less_silica_eV": -1.909, "slab_gap_eV": 2.47, "highest_filled_state_shares": {"O": 0.93, "Si": 0.0, "Hf": 0.03, "Nb": 0.04, "Th": 0.0}, "lowest_empty_state_shares": {"O": 0.31, "Si": 0.0, "Hf": 0.04, "Nb": 0.66, "Th": 0.0}, "threshold_shift_V": 0.447, "largest_force_left_eV_per_angstrom": 0.084, "dopants": {"Nb": {"effective_coordination_number": 5.16, "oxygen_bond_angstrom": 1.947, "share_of_its_oxygens_on_Si": 0.12, "share_of_its_oxygens_on_Hf": 0.62}, "Th": {"effective_coordination_number": 5.91, "oxygen_bond_angstrom": 2.353, "share_of_its_oxygens_on_Si": 0.77, "share_of_its_oxygens_on_Hf": 0.15}}, "Si_O_Si_bridges": 42, "oxygens_on_one_Si": 12, "O_O_bonds": 0}, "structure_from_the_learned_potentials": {"cell_angstrom": [10.5, 10.5, 30.0], "elements": "O Si O O O O O O O O O O O Si Si Si O O Si Si O O O O Si Si O Si Si O Si O Si O O O O Si O Si Si O O O Si O O O O O Si O O O O O O O Si O Si O Si O O Si Si Si Si O O O Hf O O Hf Hf O O O O O O O O O O O O Hf O O O Hf O Hf O O O O O O Hf O Hf O O Hf Hf Hf O O Hf O O O Hf Hf O O O O Hf O Hf Hf O Hf O Hf O Hf O O Hf Hf O O O Hf O O O Hf O Nb O Nb O O O O O O O O Th O O O Nb O O O Nb Nb O Th O O Nb", "tags": "011001110001000011001101111100011001001110000010100101100001111000110011111211222221112122211112112122211122112122221122112121221122211222111212111111111111111111111111111", "positions_angstrom": [[9.02, 7.674, 6.176], [7.257, 8.512, 13.451], [3.017, 7.703, 10.925], [6.569, 7.898, 8.786], [5.704, 0.952, 7.828], [3.17, 4.013, 14.896], [6.145, 7.844, 12.491], [2.326, 1.909, 9.75], [7.184, 9.766, 6.238], [5.627, 4.313, 5.61], [6.888, 3.154, 7.495], [8.028, 1.673, 11.476], [9.786, 10.264, 6.136], [10.114, 6.482, 6.514], [3.222, 9.884, 6.456], [6.782, 3.162, 5.867], [3.571, 4.603, 17.315], [1.39, 8.942, 12.716], [4.653, 4.762, 6.876], [9.652, 3.538, 6.151], [5.747, 6.072, 10.507], [1.516, 5.63, 10.569], [3.261, 10.345, 8.008], [5.924, 2.42, 9.877], [6.012, 6.295, 12.07], [1.753, 7.136, 10.012], [0.462, 8.03, 10.319], [8.795, 6.038, 13.378], [9.175, 4.836, 8.773], [6.327, 1.685, 5.376], [5.993, 0.391, 6.304], [6.844, 10.37, 9.874], [2.619, 9.069, 11.688], [0.166, 2.249, 6.009], [3.303, 5.57, 6.452], [10.089, 5.576, 12.505], [5.41, 5.811, 7.842], [2.508, 6.942, 6.868], [2.153, 10.023, 10.402], [6.547, 9.469, 16.222], [7.601, 8.991, 9.432], [2.224, 7.022, 8.461], [3.272, 8.268, 6.376], [9.987, 6.098, 8.106], [8.67, 9.215, 6.667], [1.891, 0.118, 5.835], [8.344, 8.437, 10.719], [4.352, 3.371, 7.712], [7.33, 8.869, 17.478], [10.084, 5.055, 5.704], [0.534, 0.724, 6.539], [9.774, 4.351, 10.188], [1.067, 7.062, 6.157], [4.999, 9.782, 16.583], [7.378, 5.575, 12.684], [8.748, 9.251, 8.288], [8.274, 3.358, 5.295], [9.363, 3.619, 7.734], [5.638, 2.512, 8.301], [3.198, 1.946, 12.262], [6.683, 1.228, 10.737], [4.649, 5.701, 12.724], [0.349, 4.823, 11.289], [4.597, 10.316, 5.736], [0.81, 0.624, 8.168], [6.348, 6.304, 9.042], [1.911, 2.111, 11.297], [4.259, 0.838, 12.808], [2.168, 0.381, 9.058], [7.698, 5.417, 9.037], [7.685, 9.96, 12.979], [1.172, 3.504, 11.87], [1.982, 4.878, 20.564], [5.948, 3.269, 13.67], [5.191, 8.693, 19.126], [1.976, 0.708, 24.272], [1.911, 10.217, 20.602], [7.629, 6.044, 17.541], [3.726, 7.106, 24.704], [3.725, 9.913, 24.645], [7.224, 9.915, 24.652], [7.227, 1.857, 24.703], [3.726, 4.664, 24.65], [1.379, 2.438, 14.974], [7.114, 8.799, 20.888], [5.234, 6.288, 18.884], [8.966, 4.711, 22.696], [9.06, 8.305, 19.357], [8.975, 7.432, 22.889], [8.975, 0.71, 24.275], [5.474, 9.959, 22.691], [3.373, 2.031, 17.212], [9.853, 5.777, 18.84], [5.469, 10.19, 20.537], [0.248, 3.577, 20.974], [1.976, 5.958, 24.277], [0.302, 6.201, 20.924], [3.727, 3.598, 20.958], [8.965, 9.959, 22.691], [8.865, 0.926, 18.979], [7.224, 4.666, 24.658], [5.475, 4.71, 22.696], [5.477, 0.709, 24.276], [1.946, 3.573, 19.035], [7.06, 7.603, 18.962], [3.67, 8.774, 21.066], [3.726, 1.854, 24.702], [0.227, 3.295, 23.177], [0.14, 2.201, 19.225], [5.52, 4.804, 17.284], [1.974, 4.706, 22.694], [0.588, 2.421, 17.307], [3.728, 8.544, 23.174], [1.977, 2.18, 22.885], [5.476, 7.431, 22.891], [1.973, 9.955, 22.689], [5.572, 4.972, 20.617], [9.042, 4.87, 20.539], [0.224, 9.914, 24.642], [0.227, 7.106, 24.702], [0.295, 8.782, 20.994], [0.121, 0.758, 20.798], [0.226, 8.543, 23.173], [10.377, 7.552, 17.216], [7.226, 3.3, 23.18], [8.932, 10.068, 20.529], [7.227, 7.108, 24.705], [3.727, 3.295, 23.176], [2.022, 8.701, 19.146], [7.241, 2.201, 19.424], [0.228, 1.855, 24.702], [8.975, 5.96, 24.28], [5.478, 2.182, 22.891], [7.183, 0.816, 20.866], [4.969, 1.255, 16.309], [5.477, 5.959, 24.28], [8.976, 2.183, 22.888], [0.225, 4.664, 24.648], [3.758, 0.8, 20.802], [3.625, 2.218, 19.297], [3.78, 6.161, 20.925], [1.976, 7.429, 22.887], [1.94, 1.069, 19.156], [7.226, 8.549, 23.177], [0.63, 4.93, 16.542], [9.533, 6.011, 16.837], [9.24, 3.172, 13.752], [0.217, 2.118, 13.63], [7.22, 3.551, 21.065], [8.874, 3.438, 19.109], [8.724, 7.7, 13.292], [5.487, 1.104, 18.882], [0.715, 1.152, 11.861], [4.564, 1.07, 14.364], [7.336, 6.042, 20.438], [5.548, 5.641, 15.465], [7.493, 1.63, 13.763], [8.975, 5.802, 14.97], [6.009, 3.009, 16.546], [7.012, 0.501, 15.776], [4.764, 4.55, 14.206], [9.779, 0.589, 13.952], [3.813, 9.833, 12.449], [2.099, 6.336, 19.078], [0.326, 7.456, 19.406], [1.969, 3.54, 16.64], [5.665, 1.04, 12.023], [9.956, 9.429, 11.84], [5.63, 3.653, 19.101], [6.755, 8.447, 14.972], [3.653, 7.516, 19.578]]}, "structure_after_r2SCAN": {"cell_angstrom": [10.5, 10.5, 30.0], "elements": "O Si O O O O O O O O O O O Si Si Si O O Si Si O O O O Si Si O Si Si O Si O Si O O O O Si O Si Si O O O Si O O O O O Si O O O O O O O Si O Si O Si O O Si Si Si Si O O O Hf O O Hf Hf O O O O O O O O O O O O Hf O O O Hf O Hf O O O O O O Hf O Hf O O Hf Hf Hf O O Hf O O O Hf Hf O O O O Hf O Hf Hf O Hf O Hf O Hf O O Hf Hf O O O Hf O O O Hf O Nb O Nb O O O O O O O O Th O O O Nb O O O Nb Nb O Th O O Nb", "tags": "011001110001000011001101111100011001001110000010100101100001111000110011111211222221112122211112112122211122112122221122112121221122211222111212111111111111111111111111111", "positions_angstrom": [[9.02, 7.674, 6.176], [7.259, 8.257, 13.461], [3.037, 7.571, 10.876], [6.569, 7.898, 8.786], [5.704, 0.952, 7.828], [2.917, 3.742, 14.838], [6.121, 7.617, 12.524], [2.374, 1.827, 9.843], [7.184, 9.766, 6.238], [5.627, 4.313, 5.61], [6.888, 3.154, 7.495], [8.031, 1.602, 11.624], [9.786, 10.264, 6.136], [10.114, 6.482, 6.514], [3.222, 9.884, 6.456], [6.782, 3.162, 5.867], [3.576, 3.911, 17.264], [1.466, 8.829, 12.682], [4.653, 4.762, 6.876], [9.652, 3.538, 6.151], [5.728, 5.988, 10.484], [1.587, 5.449, 10.543], [3.261, 10.345, 8.008], [5.992, 2.418, 9.877], [5.987, 6.084, 12.058], [1.771, 6.972, 10.01], [0.436, 7.775, 10.386], [8.788, 5.823, 13.322], [9.175, 4.836, 8.773], [6.327, 1.685, 5.376], [5.993, 0.391, 6.304], [6.907, 10.397, 9.854], [2.63, 8.953, 11.587], [0.166, 2.249, 6.009], [3.303, 5.57, 6.452], [10.114, 5.371, 12.511], [5.41, 5.811, 7.842], [2.508, 6.942, 6.868], [2.05, 9.878, 10.313], [6.591, 8.905, 16.258], [7.6, 8.988, 9.424], [2.224, 7.022, 8.461], [3.272, 8.268, 6.376], [9.987, 6.098, 8.106], [8.67, 9.215, 6.667], [1.891, 0.118, 5.835], [8.306, 8.397, 10.714], [4.352, 3.371, 7.712], [7.284, 8.255, 17.547], [10.084, 5.055, 5.704], [0.534, 0.724, 6.539], [9.785, 4.295, 10.165], [1.067, 7.062, 6.157], [5.0, 9.144, 16.472], [7.372, 5.352, 12.632], [8.748, 9.251, 8.288], [8.274, 3.358, 5.295], [9.363, 3.619, 7.734], [5.638, 2.512, 8.301], [3.204, 1.794, 12.367], [6.733, 1.227, 10.76], [4.622, 5.47, 12.684], [0.389, 4.674, 11.269], [4.597, 10.316, 5.736], [0.81, 0.624, 8.168], [6.348, 6.304, 9.042], [1.923, 1.992, 11.39], [4.304, 0.657, 12.766], [2.168, 0.381, 9.058], [7.698, 5.417, 9.037], [7.536, 9.764, 13.096], [1.172, 3.366, 11.891], [1.918, 4.115, 20.505], [5.764, 3.007, 13.706], [5.096, 7.95, 19.042], [1.921, -0.1, 24.198], [1.854, 9.452, 20.524], [7.551, 5.351, 17.464], [3.67, 6.298, 24.629], [3.67, 9.105, 24.57], [7.169, 9.107, 24.578], [7.172, 1.049, 24.628], [3.671, 3.856, 24.575], [1.52, 1.783, 14.97], [7.029, 8.016, 20.828], [5.193, 5.545, 18.854], [8.911, 3.903, 22.622], [8.993, 7.544, 19.346], [8.92, 6.624, 22.814], [8.92, -0.098, 24.2], [5.419, 9.151, 22.616], [3.34, 1.383, 17.153], [9.776, 5.038, 18.757], [5.406, 9.423, 20.453], [0.197, 2.781, 20.885], [1.921, 5.15, 24.202], [0.226, 5.402, 20.863], [3.686, 2.809, 20.897], [8.91, 9.151, 22.616], [8.832, 0.177, 18.911], [7.169, 3.858, 24.583], [5.42, 3.902, 22.621], [5.422, -0.099, 24.202], [1.937, 2.862, 18.96], [6.99, 6.862, 18.91], [3.616, 7.977, 21.004], [3.67, 1.046, 24.628], [0.172, 2.487, 23.102], [0.077, 1.446, 19.116], [5.556, 4.141, 17.206], [1.918, 3.898, 22.62], [0.536, 1.808, 17.239], [3.673, 7.736, 23.099], [1.922, 1.372, 22.81], [5.421, 6.623, 22.816], [1.918, 9.147, 22.615], [5.528, 4.19, 20.546], [8.994, 4.108, 20.455], [0.168, 9.106, 24.568], [0.172, 6.298, 24.628], [0.266, 7.986, 20.933], [0.066, -0.038, 20.724], [0.171, 7.735, 23.098], [10.407, 6.888, 17.264], [7.171, 2.492, 23.105], [8.872, 9.314, 20.456], [7.172, 6.3, 24.63], [3.672, 2.487, 23.102], [1.976, 7.949, 19.079], [7.192, 1.445, 19.333], [0.172, 1.047, 24.627], [8.919, 5.152, 24.205], [5.423, 1.374, 22.816], [7.122, 0.034, 20.763], [4.976, 0.623, 16.314], [5.422, 5.151, 24.206], [8.921, 1.375, 22.814], [0.17, 3.856, 24.573], [3.7, 0.012, 20.72], [3.559, 1.472, 19.23], [3.721, 5.376, 20.86], [1.921, 6.621, 22.812], [1.878, 0.332, 19.085], [7.17, 7.741, 23.102], [0.528, 4.282, 16.458], [9.515, 5.388, 16.761], [9.246, 2.804, 14.036], [0.192, 1.724, 13.729], [7.156, 2.751, 20.994], [8.805, 2.695, 19.023], [8.736, 7.481, 13.22], [5.418, 0.376, 18.787], [0.724, 0.997, 11.9], [4.688, 0.657, 14.331], [7.289, 5.26, 20.37], [5.349, 5.174, 15.509], [7.399, 1.383, 13.897], [8.953, 5.516, 14.908], [6.073, 2.377, 16.438], [7.034, -0.039, 15.914], [4.532, 4.27, 14.134], [9.75, 0.204, 13.949], [3.879, 9.707, 12.242], [2.029, 5.577, 19.035], [0.271, 6.708, 19.344], [1.978, 2.944, 16.591], [5.674, 0.972, 11.987], [9.992, 9.218, 11.836], [5.602, 2.92, 19.007], [6.907, 7.945, 14.996], [3.594, 6.739, 19.52]]}, "run_times": ["melt and quench of 2 cells with the learned potential PET-MAD, 64 runs (171 atoms): 2,318 to 5,538 s each on 4 vCPUs (AMD EPYC, Intel Xeon).", "r²SCAN relaxation, 128 runs (171 atoms): 137 to 704 s each on 16 vCPUs (AMD EPYC, Intel Xeon).", "HSE06 single point, 4 runs (171 atoms): 494 to 1,164 s each on 16 vCPUs (AMD EPYC, Intel Xeon)."]}